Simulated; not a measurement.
{"formula": "Ni6GaGe", "space_group": "P4/mmm", "property": "optical response and colour of a metal", "method": {"name": "r²SCAN", "program": "dft", "known_error": "In our tests on 21 metals, its reflectance near 633 nm missed the measured one by 4 percentage points in the median, but by 19 to 28 in copper, TiN and AuAl₂, and in an earlier test by 38 in VN."}, "notes": ["The spectrum is that of independent particles, without local fields or spin–orbit coupling. The free electrons' damping isn't calculated, but taken as 0.1 eV. The transitions between bands are smeared by 0.1 eV, and their lifetimes, which would smooth peaks and dips, are left out.", "A reflectance is a flat surface's at normal incidence, and the colour is that of its mirror reflection in daylight. They and ε are means over polarisations. The film is free-standing and has that mean ε, and the sunlight is AM1.5G. The sphere is far smaller than the wavelength, and a value for a range is a mean over photon energy.", "These are the figures of the magnetic order that is given, and can change much with that order. The plasma energy and colour can be far off if the moments are false.", "The lowest plasmon is taken as the first energy at which ε₁ rises through zero with an ε₂ under 2, or under 5 if that zero is sharp. The strongest peak of energy loss can lie far higher. Over 8 eV ε₁ often grazes zero, so the plasmon can be many eV wide, and another zero could have counted. Its energy hasn't been tested against measurement."], "caution": "The crystal's structure or ground state is in some doubt; see the notes after the results.", "structure": {"cell": {"a": 5, "c": 3.536}, "sites": [["Ni", "2e", 0, 0.5, 0.5], ["Ni", "4j", 0.2505, 0.2505, 0], ["Ga", "1b", 0, 0, 0.5], ["Ge", "1d", 0.5, 0.5, 0.5]], "relaxed_in": "r²SCAN", "starting_structure": "a calculated one from the Alexandria database"}, "values": {"unscreened_plasma_energy_of_free_electrons_eV": 2.7, "polarisation_of_plasmon_and_onset": "none, as they are those of the mean ε", "lowest_plasmon_eV": 18.05, "interband_onset_eV": null, "reflectance_percent": {"450 nm": 61, "550 nm": 70, "633 nm": 69, "650 nm": 70}, "permittivity_at_633_nm": {"ε1": -14, "ε2": 27}, "interband_ε2": {"0.5 eV": 34, "0.75 eV": 65, "1 eV": 86, "1.25 eV": 71, "1.5 eV": 50, "2 eV": 27, "3 eV": 8.9, "5 eV": 7.7}, "plasmonic_quality_−ε1/ε2_at_633_nm": 0.51, "colour_CIELAB": {"L*": 87, "a*": -3, "b*": 6, "C*": 7}, "sunlight_absorbed_by_an_opaque_piece_percent": 32, "daylight_through_a_10_nm_film_percent": 18, "width_of_hyperbolic_range_eV": 0.0, "absorption_of_a_small_sphere_in_water_um2_per_um3": {"400 to 700 nm": 17, "700 to 1350 nm": 2.5}, "mean_interband_ε2_from_800_to_2500_nm": 66}, "ground_state": {"method": "r²SCAN", "program": "dft", "energy_above_hull_meV_per_atom": 0, "magnetic_order": "ferromagnetic"}, "notes_on_the_results": {"notes": ["The mean ε₁ first rises through zero at 0.29 eV, but with an ε₂ of 48 that is too damped to count as a plasmon. The lowest zero that is sharp, or has little loss, is the plasmon at 18.05 eV.", "Up to 8 eV, the mean ε₂ of the transitions between bands has a local peak of 87 at 1.0 eV. It is already over 1 at 0.3 eV, the lowest energy that is looked at, so no onset is given. A clear window, in which it stays under 1 just above the plasmon, is looked for only where the plasmon lies under 5 eV.", "Between 0.5 and 5 eV, a small sphere of it in water absorbs with its most prominent peak at 3.68 eV, where its cross-section for each volume is 49 μm² per μm³ and ε is −1.2 + 7.3i for the polarisation that absorbs most. The sphere's plasmon needs ε₁ near −3.5 and a small ε₂.", "The remaining notes are on the crystal's structure and ground state.", "DFT often gives a metal weak moments that the real one lacks, so this one's may not be real."]}, "run_times": {"this_property": ["r²SCAN single point with independent-particle optics (8 atoms, 980 k-points, 490-point k-mesh for the optics, 130 bands, k·p interpolation between the k-points, spin-polarised): 2.2 min on 4 vCPUs (AMD EPYC)."]}}